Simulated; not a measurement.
{"formula": "Mn5Si3", "space_group": "P6_3/mcm", "property": "relaxed structure and ground state", "method": {"name": "PBE+D3", "program": "dft", "in_general": "The crystal is relaxed with density functional theory in a plane-wave PAW code, using PBE+D3, with spin. That is PBE, a GGA functional, with the D3(BJ) correction for dispersion forces. DFT starts from a learned potential's guess (PET-MAD or PET-OMat) where that lies near the starting structure, and from the starting structure too where the guess goes far. A few collinear magnetic orders are tried wherever a moment survives, and the relaxation keeps the starting symmetry unless such an order lowers it. All this is at 0 K, for perfectly ordered crystals, without zero-point energy, spin–orbit coupling or a Hubbard U."}, "values": {"volume_Å3_per_atom": 11.17, "density_g_per_cm3": 6.67, "formation_energy_eV_per_atom": -0.445, "band_gap_eV": 0.0, "magnetic_order": "antiferromagnetic", "net_spin_moment_μB_per_formula_unit": 0.0, "largest_atomic_spin_moment_μB": 2.34}, "structure": {"cell": {"a": 6.705, "c": 4.589}, "sites": [["Mn", "4d", "1/3", "2/3", 0], ["Mn", "6g", 0.2344, 0, 0.25], ["Si", "6g", 0.6034, 0, 0.25]], "relaxed_in": "PBE+D3", "starting_structure": "a measured one from the Crystallography Open Database", "before_relaxation": {"space_group": "P6_3/mcm", "cell": {"a": 6.91, "c": 4.814}, "sites": [["Mn", "4d", "1/3", "2/3", 0], ["Mn", "6g", 0.2358, 0, 0.25], ["Si", "6g", 0.5992, 0, 0.25]]}}, "measured": ["Measured at an unlisted temperature: a = 6.910 Å and c = 4.814 Å (Acta Chemica Scandinavica, 1960; COD 9016260). The relaxed volume is 10.2% smaller. In the measured cell, the relaxed fractional coordinates put every atom within 0.03 Å of its measured place."], "notes_on_the_results": {"notes": ["Relaxed Mn₅Si₃: space group P6_3/mcm, 16 atoms in the primitive cell, 11.17 Å³ per atom, 6.67 g/cm³", "Neighbours: Mn1 has 8 Mn (2 at 2.29 and 6 at 2.87 Å) and 6 Si at 2.35 Å. Mn2 has 5 Si (2 at 2.32, 1 at 2.47 and 2 at 2.54 Å) and 10 Mn (2 at 2.72, 4 at 2.78 and 4 at 2.87 Å). Si has 9 Mn at 2.32 to 2.54 Å and 2 Si at 2.68 Å.", "Formation energy: −0.445 eV per atom, from antiferromagnetic γ-Mn (space group I4/mmm, not its usual form) and Si (space group Fd-3m).", "Magnetism: undecided, since the lowest states are too close to rank with confidence. One has a net moment of 0.5 μB per formula unit, and the results here are for another, which is antiferromagnetic, with no net moment. Spins are opposed in 2/3 of the Mn2–Mn2 pairs at 2.72 Å and in 2/3 at 2.78 Å. The spins form alternating (100) layers, 1.4 to 3.1 Å apart. The moments within atomic spheres, whose radii are about 0.4 of each atom's shortest bond and so grow with it, are Mn1 ±0.17; Mn2 ±2.34 and ±0.81 μB.", "This is the lowest state found from 20 collinear starts. On the structure relaxed from parallel spins, rougher runs with fewer k-points give the states these energies in meV per magnetic atom, by the share of Mn2–Mn2 pairs that are opposed: this order (2/3 at 2.73 Å, 2/3 at 2.76 Å, none at 3.88 Å and 2/3 at 4.18 Å), −17.9; 2/3 at 2.73 Å, 2/3 at 2.76 Å, none at 3.88 Å and none at 4.18 Å, −15.9; none at 2.73 Å, all at 2.76 Å, all at 3.88 Å and all at 4.18 Å (0.6 μB on Mn), −2.8; none at 2.73 Å, half at 2.76 Å, half at 3.88 Å and half at 4.18 Å (0.5 μB on Mn), −0.4; no moments, 0. With each relaxed and with the full k-points, this state lies 5.2 meV per magnetic atom below the state whose large Mn spins are parallel. The list leaves out further states, from 0.0 up. The atoms that count as magnetic here are 3/5 of the Mn.", "This order strains the crystal by up to 0.7% and shifts atoms by up to 0.06 Å, which is averaged out in the structure above.", "In the relaxed state with parallel spins, an ion's moment is under half of its size here, so that difference isn't a coupling of the spins, and isn't counted as one.", "Band gap (PBE+D3): none, so it is a metal. The density of states at the Fermi level, averaged over about 0.1 eV, is 1.04 per eV per atom."]}, "run_times": {"this_calculation": ["PBE+D3 single point, 15 runs (16 atoms): from 5 s (216 k-points, light settings) to 41 s (216 k-points, spin-polarised, light settings) on 4 vCPUs, summing to 4.5 min.", "PBE+D3 single point, 7 runs: from 9 s (16 atoms, 480 k-points, spin-polarised) to 1.9 min (32 atoms, 352 k-points, spin-polarised) on 16 vCPUs, summing to 3.3 min.", "PBE+D3 relaxation, 7 runs (spin-polarised): from 16 s (16 atoms, 216 k-points, 13 steps) to 2.7 min (16 atoms, 288 k-points, 14 steps) on 16 vCPUs, summing to 5.2 min.", "PBE+D3 single point, 3 runs (spin-polarised, light settings): from 83 s to 2.7 min (both of those: 32 atoms, 144 k-points) on 16 vCPUs (AMD EPYC), summing to 5.6 min.", "PBE+D3 single point (32 atoms, 144 k-points, spin-polarised, light settings): 9.3 min on 32 vCPUs (Intel Xeon).", "PBE+D3 single point, 2 runs (16 atoms, spin-polarised): 25 s (80 k-points) and 3.4 min (200 k-points, light settings) on 4 vCPUs (AMD EPYC).", "PBE+D3 single point with band energies (32 atoms, 352 k-points, bands at 130 k-points, spin-polarised): 62 s on 16 vCPUs (AMD EPYC).", "s-dftd3, D3 dispersion energies at several volumes (16 atoms): 1 s on 4 vCPUs (Intel Xeon).", "Together these used 9.6 vCPU-hours."]}}